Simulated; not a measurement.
{"formula": "Co2MnGe", "space_group": "Fm-3m", "property": "lattice thermal conductivity", "of": {"temperature_K": 600}, "method": {"name": "the phonons' Boltzmann equation with three-phonon, four-phonon and isotope scattering but none by electrons or spins, and wave-like tunnelling between branches, on forces from r²SCAN", "program": "The DFT code, phono3py 4.13 and FourPhonon 1.3, with our own scripts for the force constants", "known_error": "In our test on six metals, against the lattice's part in published calculations that have the electrons' scattering, three came within 15% and three were about 2 to 4 times too high, and four carbides and nitrides that we checked for their high values were 4 to 9 times too high."}, "notes": ["The crystal is taken as perfectly ordered, and any mixing of its elements on one kind of site, as in a solid solution, would usually lower the conductivity, and greatly if their masses differ widely.", "The conductivity is a mean over directions, for the perfect lattice as it is at 0 K, whether or not that survives to this temperature.", "The force constants were fitted to the forces in 72 randomly displaced supercells, without the long-range forces of Born charges, which need a gap.", "The forces are those of its ferromagnetic order at 0 K. Heat that the spins carry is left out, and so is their scattering of phonons.", "In r²SCAN the crystal has no gap, or one of under 0.1 eV. Heat that electrons carry, which is most of a good metal's, is left out, and so is their scattering of phonons. In our test, InAs, InSb and black phosphorus, whose calculated gaps are under 0.1 eV, came within 13% of their measured conductivities. Cu, TiC and θ-TaN came within 15% of the lattice's part in published calculations that have that scattering, but W was 4 times as high. Al was about 2 to 3.5 times as high as published even without it.", "The strongest bonds set the cubic forces' share, which says little of a loosely held atom.", "The carriers' medians are weighted by the heat that each mode carries, and that of the free path needn't be the product of the other two. These medians follow whichever modes still carry the heat, so more scattering can raise them.", "Branches are counted from the lowest at each wavevector.", "The phonons' mesh has 3,375 wavevectors, and a listed mode's share of the heat is that of all its equivalent wavevectors together. The modes nearest Γ also stand for the longer waves that the mesh misses, so their shares, and those of the lowest frequencies, depend on the mesh. The four-phonon rates are sampled at random, so the lifetime and share of a mode that is scattered mostly that way can be far off.", "Tunnelling between branches is in the conductivity, and is left out of the shares of the heat and of the medians. Tunnelling isn't calculated again for any figure in grains, with one isotope or without four-phonon scattering.", "The grains' walls are taken to scatter every phonon.", "The heat capacity and the diffusivity too are the vibrations' alone.", "The supercells' electrons are smeared by 0.2 eV, which weakens any anomaly that comes from the Fermi surface.", "Wavevectors q are in the reciprocal axes of the conventional cell.", "The remaining notes are on the crystal's structure and ground state.", "r²SCAN can give a metal moments that are too large, or that the real one lacks, and can choose the wrong order."], "structure": {"cell": {"a": 5.685}, "sites": [["Co", "8c", 0.25, 0.25, 0.25], ["Mn", "4a", 0, 0, 0], ["Ge", "4b", 0.5, 0.5, 0.5]], "relaxed_in": "r²SCAN", "starting_structure": "a calculated one from the Materials Project"}, "values": {"conductivity_W_per_m_K": 14, "isotopically_pure_conductivity_W_per_m_K": 15, "conductivity_in_100_nm_grains_W_per_m_K": 12, "lattice_thermal_diffusivity_mm2_per_s": 4.1, "isochoric_heat_capacity_MJ_per_m3_K": 3.52, "heat_carriers": {"median_free_path_nm": 12, "median_speed_km_per_s": 2.8, "median_lifetime_ps": 4.2, "percent_of_heat_capacity_that_carries_half_the_heat": 7.8}, "frequency_below_which_heat_is_carried_cm-1": {"50%": 152, "90%": 224}, "percent_of_heat_by_frequency_cm-1": {"0 to 25": 3, "25 to 50": 8, "50 to 75": 4, "75 to 100": 8, "100 to 125": 11, "125 to 150": 13, "150 to 175": 15, "175 to 200": 14, "200 to 225": 12, "225 to 250": 7, "over 250": 2}, "percent_of_heat_by_branch": {"1": 22, "2": 17, "3": 26, "4": 7, "5": 8, "6": 9, "7 to 12": 12}, "modes_that_carry_the_most_heat": [{"branch": 3, "at": "q = (2/15, 0, 0)", "equivalent_wavevectors": 6, "frequency_cm-1": 45, "speed_km_per_s": 5.7, "lifetime_ps": 36, "percent_of_heat": 2.2}, {"branch": 3, "at": "q = (1/15, 1/15, 1/15)", "equivalent_wavevectors": 8, "frequency_cm-1": 45, "speed_km_per_s": 6.6, "lifetime_ps": 14, "percent_of_heat": 1.6}, {"branch": 1, "at": "q = (1/15, 1/15, 1/15)", "equivalent_wavevectors": 8, "frequency_cm-1": 22, "speed_km_per_s": 3.2, "lifetime_ps": 49, "percent_of_heat": 1.4}, {"branch": 2, "at": "q = (1/15, 1/15, 1/15)", "equivalent_wavevectors": 8, "frequency_cm-1": 22, "speed_km_per_s": 3.2, "lifetime_ps": 49, "percent_of_heat": 1.4}, {"branch": 3, "at": "q = (1/5, 1/15, 1/15)", "equivalent_wavevectors": 24, "frequency_cm-1": 80, "speed_km_per_s": 6.0, "lifetime_ps": 6.2, "percent_of_heat": 1.4}, {"branch": 3, "at": "q = (1/3, 1/5, 1/15)", "equivalent_wavevectors": 48, "frequency_cm-1": 139, "speed_km_per_s": 5.2, "lifetime_ps": 4.4, "percent_of_heat": 1.3}, {"branch": 3, "at": "q = (2/5, 4/15, 2/15)", "equivalent_wavevectors": 48, "frequency_cm-1": 170, "speed_km_per_s": 4.5, "lifetime_ps": 4.8, "percent_of_heat": 1.1}, {"branch": 3, "at": "q = (7/15, 1/5, 1/15)", "equivalent_wavevectors": 48, "frequency_cm-1": 169, "speed_km_per_s": 4.5, "lifetime_ps": 4.6, "percent_of_heat": 1.0}], "heat_capacity_weighted_anharmonic_linewidth_percent_of_frequency": 0.91, "cubic_forces_at_classical_thermal_displacements_percent_of_harmonic": 20, "four_phonon_percent_of_heat_carrying_phonons_scattering": 22, "tunnelling_percent_of_conductivity": 2}, "ground_state": {"method": "r²SCAN", "program": "dft", "energy_above_hull_meV_per_atom": 0, "magnetic_order": "ferromagnetic"}, "notes_on_the_results": {"notes": ["The conductivity would be 45% higher without four-phonon scattering, and 6% lower in the relaxation-time approximation. The rise without four-phonon scattering is more than those collisions' share suggests, partly since it rests on modes with little other scattering, which are sampled coarsely.", "Our own correction for the longest sound waves, which phono3py's mesh samples poorly, gives 4% of the conductivity.", "A separate calculation of its harmonic spectrum, by frozen waves, found no imaginary mode at its own wavevectors."]}, "run_times": {"this_property": ["Drawing of randomly displaced supercells: 1 s on 4 vCPUs (AMD EPYC).", "r²SCAN single point, 76 runs (spin-polarised): from 39 s (16 atoms, 100 k-points) to 9.5 min (32 atoms, 120 k-points) on 16 vCPUs, summing to 2.7 h.", "phono3py and FourPhonon, phonon Boltzmann transport with three-phonon scattering and randomly sampled four-phonon processes, after a fit of force constants to given forces (4 atoms, 3,375 three-phonon q-points): 86 s on 16 vCPUs (Intel Xeon).", "Together these used 43 vCPU-hours."]}}